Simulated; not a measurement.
{"formula": "PdBi2", "space_group": "I4/mmm", "property": "phonon spectrum", "method": {"name": "harmonic phonons by finite displacements in r²SCAN+rVV10", "program": "The DFT code for the forces and phonopy 4.13 for the interpolation, with our own scripts for the force constants and sums", "known_error": "In our tests on crystals that r²SCAN makes metals without moments, the entropy at 298 K was typically 2% from the measured one and at worst 13% too low (13 crystals), the highest optical frequency at Γ, without any longitudinal shift, typically 4% and at worst 14% (14), and the zone's boundary wasn't tested."}, "notes": ["The force constants are from frozen waves at 13 distinct wavevectors, on a superlattice that is at least 13 Å across. The softest waves were calculated again with more k-points.", "The electrons are smeared by 0.15 eV, which weakens any anomaly that comes from the Fermi surface.", "The sums over the modes are given whether or not the crystal survives to each temperature, and leave out anharmonicity, thermal expansion and the electrons' part.", "The k-points can move a metal's low modes far: in our tests a denser mesh raised one by half in one metal, and made a large imaginary one real in another.", "An instability that the Fermi surface causes between the calculated wavevectors could be missed, as could a weak one to a uniform strain.", "The Debye temperature is that of a Debye spectrum with the same mean frequency, and can lie far from the usual one, which rests on the sound waves.", "The dispersion's lines are in the reciprocal axes of the conventional cell, and run from Γ up to the wave that doubles the primitive cell. A point with * is interpolated, which is least sure for the lowest branches, and can make a real mode imaginary.", "Wavevectors q are in the reciprocal axes of the conventional cell.", "The vibrations are calculated without spin–orbit coupling, which can shift them with such heavy atoms.", "The remaining notes are on the crystal's structure and ground state.", "A real form can lie above another if it is made at high pressure or temperature. DFT can also misrank two forms, as r²SCAN puts rutile above anatase, and hcp Co above bcc."], "values": {"has_imaginary_modes": false, "highest_frequency_cm-1": 112, "optical_frequencies_at_gamma_cm-1": [38, 38, 80, 80, 94, 101], "frequencies_at_zone_boundary_cm-1": {"q = (0, 0, 1)": [17, 17, 40, 41, 41, 75, 75, 87, 109], "q = (1/2, 0, 1/2)": [31, 40, 46, 60, 74, 78, 100, 101, 108], "q = (1/2, 1/2, 0)": [42, 44, 58, 66, 69, 76, 93, 96, 102]}, "dispersion_cm-1": {"(ζ, 0, 0)": {"ζ = 0": [0, 0, 0, 38, 38, 80, 80, 94, 101], "ζ = 1/4*": [28, 36, 47, 47, 66, 78, 87, 96, 105], "ζ = 1/2": [34, 40, 46, 59, 74, 78, 102, 103, 109], "ζ = 3/4*": [30, 33, 39, 43, 71, 82, 86, 99, 108], "ζ = 1": [17, 17, 40, 41, 41, 75, 75, 87, 109]}, "(ζ, ζ, 0)": {"ζ = 0": [0, 0, 0, 38, 38, 80, 80, 94, 101], "ζ = 1/8*": [16, 22, 44, 51, 53, 78, 85, 94, 105], "ζ = 1/4": [31, 44, 53, 67, 69, 78, 96, 105, 112], "ζ = 3/8*": [41, 45, 56, 71, 74, 76, 100, 104, 105], "ζ = 1/2": [42, 44, 58, 66, 69, 76, 93, 96, 102]}, "(0, 0, ζ)": {"ζ = 0": [0, 0, 0, 38, 38, 80, 80, 94, 101], "ζ = 1/4*": [7, 7, 15, 39, 39, 79, 79, 94, 100], "ζ = 1/2": [12, 12, 28, 40, 40, 77, 77, 91, 101], "ζ = 3/4*": [16, 16, 37, 41, 41, 76, 76, 88, 106], "ζ = 1": [17, 17, 40, 41, 41, 75, 75, 87, 109]}}, "density_of_states": {"bin_width_cm-1": 10, "percent_of_modes": [0, 1, 5, 8, 11, 12, 9, 20, 4, 11, 20, 0]}, "mean_frequency_cm-1": 70, "mean_frequency_by_element_cm-1": {"Pd": 80, "Bi": 66}, "debye_temperature_of_the_mean_frequency_K": 135, "widest_gap_cm-1": 0, "zero_point_energy_meV_per_atom": 13.1, "vibrational_free_energy_meV_per_atom": {"50 K": 10, "100 K": -1, "200 K": -39, "298 K": -89, "600 K": -289, "1000 K": -614}, "vibrational_entropy_J_per_K_mol_atoms": {"50 K": 13.6, "100 K": 27.9, "200 K": 44.3, "298 K": 54.1, "600 K": 71.5, "1000 K": 84.2}, "isochoric_heat_capacity_J_per_K_mol_atoms": {"50 K": 17.7, "100 K": 22.7, "200 K": 24.3, "298 K": 24.7, "600 K": 24.9, "1000 K": 24.9}, "isochoric_specific_heat_at_298_K_J_per_g_K": 0.141, "mean_on_site_force_constant_N_per_m": {"Pd": 44, "Bi": 60}, "rms_displacement_along_one_axis_at_298_K_Å": {"Pd": 0.149, "Bi": 0.125}, "rms_displacement_along_one_axis_at_0_K_Å": {"Pd": 0.049, "Bi": 0.038}, "rms_displacement_by_axis_at_298_K_Å": {"Pd": {"c": 0.119, "perpendicular to c": 0.161}, "Bi": {"c": 0.126, "perpendicular to c": 0.124}}}, "measured": ["Measured: Debye temperature 138 K (tetragonal beta phase, single crystal, calorimetric, relaxation calorimetry).", "Measured: Debye temperature 136 K (calorimetric, low-temperature specific heat)."], "structure": {"cell": {"a": 3.366, "c": 13.033}, "sites": [["Pd", "2a", 0, 0, 0], ["Bi", "4e", 0, 0, 0.3652]], "relaxed_in": "r²SCAN+rVV10", "starting_structure": "a measured one from the Crystallography Open Database"}, "ground_state": {"method": "r²SCAN+rVV10", "program": "dft", "energy_above_hull_meV_per_atom": 49, "magnetic_order": "none"}, "notes_on_the_results": {"notes": ["The zone's boundary is listed only where a wave doubles the cell. The softest mode there has 85% of its kinetic energy on Bi and 15% on Pd, and moves the atoms mostly perpendicular to c. Bi moves furthest.", "The spectrum has no gap wider than 6 cm⁻¹.", "The remaining notes are on the crystal's structure and ground state.", "The crystal lies 49 meV per atom above another structure of this formula, one from Alexandria in space group Fm-3m."]}, "run_times": {"this_property": ["r²SCAN+rVV10 single point, 2 runs (3 atoms): 26 s (2,304 k-points) and 35 s (4,096 k-points) on 4 vCPUs (Intel Xeon).", "r²SCAN+rVV10 single point, 37 runs: from 18 s (3 atoms, 2,304 k-points) to 2.5 min (12 atoms, 576 k-points) on 16 vCPUs, summing to 41 min.", "phonopy, phonon spectrum and thermal properties from given force constants (3 atoms): 1 s on 4 vCPUs (AMD EPYC).", "phonopy, phonon density of states from given force constants (3 atoms): 1 s on 4 vCPUs (AMD EPYC).", "phonopy, phonon dispersion from given force constants (3 atoms): 1 s on 4 vCPUs (AMD EPYC).", "Together these used 11 vCPU-hours."]}}